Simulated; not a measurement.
{"formula": "CaAu4Ga2Sn", "space_group": "R-3m", "property": "Bader charges", "method": {"name": "r²SCAN, with Bader's analysis of the density", "program": "our DFT code", "known_error": "In our tests on over 100 crystals, our DFT code's and VASP's mean charges of an element differed by 0.01 e in the median, and by about 0.3 e at most, in perchlorates, where our DFT code's match a calculation with all the electrons."}, "notes": ["Sites are numbered by element in the order of the structure's list, and are given only where an element's atoms differ by 0.05 e or more.", "A Bader charge is not an oxidation state: in a salt it's usually smaller, and in an alloy it also counts how the atoms share the space.", "Our own script averages the atoms' charges, and gives any maximum of the density on a bond between two like atoms of a non-metal or metalloid to those atoms.", "Electrons between the atoms, as in an electride, count as an atom's unless the density has a maximum there.", "The values leave out spin–orbit coupling."], "structure": {"cell": {"a": 4.337, "c": 30.563}, "sites": [["Ca", "3a", 0, 0, 0], ["Au", "6c", 0, 0, 0.1187], ["Au", "6c", 0, 0, 0.3958], ["Ga", "6c", 0, 0, 0.2574], ["Sn", "3b", 0, 0, 0.5]], "relaxed_in": "r²SCAN", "starting_structure": "a calculated one from the Alexandria database"}, "values": {"mean_charges_e": {"Ca": 1.47, "Au": -0.82, "Ga": 0.56, "Sn": 0.68}, "charges_of_unlike_sites_e": {"Au1": -0.61, "Au2": -1.03}, "mean_basin_volumes_Å3": {"Ca": 14.0, "Au": 25.2, "Ga": 15.4, "Sn": 20.4}}, "ground_state": {"method": "r²SCAN", "program": "our DFT code", "energy_above_hull_meV_per_atom": 84, "magnetic_order": "none"}, "run_times": {"this_property": ["Our DFT code, r²SCAN single point with Bader charges (8 atoms, 675 k-points): 35 s on 4 vCPUs (Intel Xeon)."]}}